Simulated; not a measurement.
{"formula": "AgSnSbTe3", "space_group": "P2_1/m", "property": "relaxed structure and formation energy", "method": {"name": "r²SCAN+rVV10", "program": "dft", "known_error": "On compounds with a large volume per atom in our tests, it missed measured formation enthalpies by 0.06 eV per atom and volumes by 1.7% on average. Its competing phases and elements may have used one too. Put on one zero, their energies agreed within 0.13 meV per atom in nine of ten, but about one magnetic run in fifty ended in another state."}, "notes": ["A learned potential took the relaxation's first steps, and DFT finished it. No distortion of lower symmetry was looked for, except any that an order of spins or orbitals brings, so the crystal may be unstable against one.", "The values with spin–orbit coupling rest on a further run, with no atom moved. All the others leave it out.", "The hull is built from a list of measured and predicted phases of these elements, in the same method. Most of those were relaxed by a learned potential and then loosely by DFT, which in a few left the potential's cell as it was.", "In our tests the cohesive energies of 22 transition metals missed by 0.4 eV per atom on average, and a compound carries its elements' errors in proportion.", "A label such as Te1 counts that element's sites, in the structure's order.", "Our list of phases has no other structure of this formula, so none was compared.", "r²SCAN+rVV10 puts Cu's and Ag's filled d levels too high, so such a compound's gap is typically 0.6 to 1.1 eV too narrow, and can close."], "caution": "Some of these results are doubtful; see the notes after them.", "values": {"formation_energy_eV_per_atom": -0.123, "energy_above_hull_meV_per_atom": 52, "cohesive_energy_eV_per_atom": 2.95, "band_gap_eV": 0.37, "gap_is_direct": false, "least_direct_gap_eV": 0.68, "density_g_per_cm3": 6.74, "volume_Å3_per_atom": 30.04, "magnetic_order": "none", "formation_energy_with_spin_orbit_eV_per_atom": -0.114, "band_gap_with_spin_orbit_eV": 0.31, "least_direct_gap_with_spin_orbit_eV": 0.61, "dimensions_of_bonding": 3, "is_polar": false, "nearest_neighbours_Å": {"Ag–Te": 2.8, "Sb–Te": 2.89, "Sn–Te": 3.12}, "neighbours": {"Ag": "4 Te (1 at 2.80, 1 at 2.92 and 2 at 2.93 Å), 2 Ag at 2.83 Å and 3 Sn (1 at 3.41 and 2 at 3.64 Å)", "Sn": "6 Te (2 at 3.12, 2 at 3.22 and 2 at 3.44 Å) and 3 Ag (1 at 3.41 and 2 at 3.64 Å) [SnTe₆ trigonal prism; 1 more Te at 3.93 Å]", "Sb": "6 Te at 2.89 to 3.38 Å [SbTe₆ octahedron, uneven bonds, angles 81 to 94°]", "Te1": "1 Ag at 2.80 Å, 2 Sb at 2.96 Å and 2 Sn at 3.44 Å", "Te2": "3 Sb (1 at 2.89 and 2 at 3.19 Å) and 2 Sn at 3.22 Å", "Te3": "3 Ag (1 at 2.92 and 2 at 2.93 Å), 2 Sn at 3.12 Å and 1 Sb at 3.38 Å"}, "shortest_distances_of_other_pairs_Å": {"Ag–Sb": 3.83}, "lowest_mixture_of_other_formulas": [{"formula": "AgSnTe2", "space_group": "R-3m", "share_of_atoms": 0.588, "formation_energy_eV_per_atom": -0.208, "structure_is_by_analogy": true}, {"formula": "SnSb6Te10", "space_group": "R-3m", "share_of_atoms": 0.333, "formation_energy_eV_per_atom": -0.151, "structure_is_by_analogy": true}, {"formula": "Sb", "share_of_atoms": 0.049}, {"formula": "Ag2Te", "space_group": "P2_1/c", "share_of_atoms": 0.029, "formation_energy_eV_per_atom": -0.081, "structure_is_from": "the Materials Project"}], "energy_above_that_mixture_meV_per_atom": 52}, "structure": {"cell": {"a": 8.74, "b": 4.293, "c": 9.81, "beta": 101.67}, "sites": [["Ag", "2e", 0.0689, 0.25, 0.0848], ["Sn", "2e", 0.2038, 0.25, 0.7818], ["Sb", "2e", 0.6805, 0.25, 0.6323], ["Te", "2e", 0.0871, 0.25, 0.3733], ["Te", "2e", 0.5782, 0.25, 0.3327], ["Te", "2e", 0.7304, 0.25, 0.9831]], "relaxed_in": "r²SCAN+rVV10", "before_relaxation": {"source": "a calculated one from the Alexandria database", "space_group": "P2_1/m", "cell": {"a": 8.885, "b": 4.336, "c": 9.856, "beta": 100.51}, "sites": [["Ag", "2e", 0.0687, 0.25, 0.0879], ["Sn", "2e", 0.192, 0.25, 0.7783], ["Sb", "2e", 0.6754, 0.25, 0.6356], ["Te", "2e", 0.093, 0.25, 0.378], ["Te", "2e", 0.5819, 0.25, 0.3352], ["Te", "2e", 0.7359, 0.25, 0.9862]]}}, "notes_on_the_results": {"notes": ["With a gap as narrow as this crystal's, r²SCAN+rVV10 can put the wrong valley lowest, as it does in Ge.", "Through its 4 Te, Ag shares edges with 2 Ag, 3 Sn and 2 Sb, and corners with 2 Ag (Ag–Te–Ag 94°), 2 Sn and 1 Sb. Through its 6 Te, Sn shares faces with 2 Sn, edges with 3 Ag and 2 Sb, and corners with 2 Ag and 8 Sb. Through its 6 Te, Sb shares edges with 2 Ag, 2 Sn and 4 Sb, and corners with 1 Ag and 8 Sn.", "The formation energy is relative to fcc Ag, grey Sn, rhombohedral Sb and trigonal Te.", "No moments survive from a start with parallel spins.", "The band gap is indirect, from a point near k = (0.14, 0.06, −0.23) to a point near k = (0, 0.46, 0.22). The least direct gap lies at a point near k = (0.01, 0.39, −0.3). Here k is in the reciprocal axes of the conventional cell."]}, "run_times": {"relaxation_and_ground_state": ["The learned potential PET-MAD, first guess at the structure, which DFT may not use (12 atoms): 10 s on 4 vCPUs (Intel Xeon).", "r²SCAN+rVV10 single point, 2 runs (12 atoms): 13 s (36 k-points) and 22 s (24 k-points, spin-polarised) on 4 vCPUs (AMD EPYC).", "r²SCAN+rVV10 single point, 2 runs (12 atoms): 10 s (128 k-points) and 10 s (120 k-points) on 16 vCPUs (AMD EPYC).", "r²SCAN+rVV10 relaxation (12 atoms, 60 k-points, 12 steps): 29 s on 16 vCPUs (AMD EPYC).", "r²SCAN+rVV10 single point with band energies, 4 runs (12 atoms, 72 k-points): from 12 s (bands at 69 k-points) to 24 s (bands at 119 k-points) on 16 vCPUs (AMD EPYC), summing to 63 s.", "r²SCAN+rVV10+SOC single point with band energies (12 atoms, 36 k-points, bands at 16 k-points): 19 s on 16 vCPUs (AMD EPYC).", "Together these used 38 vCPU-minutes."]}}